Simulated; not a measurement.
{"formula": "MnNiRh6", "space_group": "P4/mmm", "property": "Bader charges", "method": {"name": "r²SCAN, with Bader's analysis of the density", "program": "our DFT code", "known_error": "In our tests on over 100 crystals, our DFT code's and VASP's mean charges of an element differed by 0.01 e in the median, and by about 0.3 e at most, in perchlorates, where our DFT code's match a calculation with all the electrons."}, "notes": ["A Bader charge is not an oxidation state: in a salt it's usually smaller, and in an alloy it also counts how the atoms share the space.", "Our own script averages the atoms' charges, and gives any maximum of the density on a bond between two like atoms of a non-metal or metalloid to those atoms.", "Electrons between the atoms, as in an electride, count as an atom's unless the density has a maximum there.", "The remaining notes are on the crystal's structure and ground state.", "r²SCAN can give a metal moments that are too large, or that the real one lacks, and can choose the wrong order."], "structure": {"cell": {"a": 5.334, "c": 3.765}, "sites": [["Mn", "1a", 0, 0, 0], ["Ni", "1c", 0.5, 0.5, 0], ["Rh", "2f", 0, 0.5, 0], ["Rh", "4k", 0.2528, 0.2528, 0.5]], "relaxed_in": "r²SCAN", "starting_structure": "a calculated one from the Alexandria database"}, "values": {"mean_charges_e": {"Mn": 0.91, "Ni": 0.3, "Rh": -0.2}, "mean_basin_volumes_Å3": {"Mn": 9.7, "Ni": 10.3, "Rh": 14.5}}, "ground_state": {"method": "r²SCAN", "program": "our DFT code", "energy_above_hull_meV_per_atom": 36, "magnetic_order": "antiferromagnetic"}, "run_times": {"this_property": ["Our DFT code, r²SCAN single point with Bader charges (16 atoms, 400 k-points, spin-polarised): 30 s on 16 vCPUs (AMD EPYC)."]}}